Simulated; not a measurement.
{"material": "amorphous Hf₅₀Al₃₇Ta₁₃ oxide", "nominal_atomic_percent": {"Al": 12.85, "Hf": 17.36, "O": 65.28, "Ta": 4.51}, "how_its_cells_were_made": "The learned potential PET-MAD-S 1.6 cooled 6 melts of about 100 atoms (starting temperature 4100 to 4400 K) at 90 to 96 K/ps, with its pressure corrected to DFT's, to 45% of their starting temperature, and then to 300 K in a few ps. VASP, in r²SCAN+rVV10 without spin, then relaxed each glass's atoms and volume at 0 K. Springs kept the hot anions from pairing. So fast a quench leaves more disorder than a real glass has, and the composition may really crystallise or unmix.", "cell": "Number 4 of 6. One cell's values scatter about the glass's.", "atoms_in_the_cell": {"Al": 14, "Hf": 18, "O": 67, "Ta": 4}, "structure": {"method": "A learned potential's quench, last relaxed in r²SCAN+rVV10 by our DFT code.", "cubic_cell_side_angstrom": 10.605, "positions_angstrom": {"Al": [[3.52, 8.33, 0.17], [9.32, 2.98, 3.81], [8.52, 5.38, 4.89], [2.56, 4.24, 3.15], [4.14, 5.01, 5.28], [8.61, 3.16, 7.31], [5.31, 3.51, 7.14], [9.93, 7.46, 5.77], [3.1, 2.07, 1.54], [4.16, 6.81, 2.65], [0.59, 10.53, 2.32], [0.45, 9.74, 4.78], [9.93, 4.83, 1.68], [3.05, 1.7, 7.95]], "Hf": [[5.63, 1.93, 4.13], [2.12, 1.51, 4.97], [4.26, 6.77, 7.66], [8.21, 0.17, 4.8], [3.82, 9.57, 3.78], [0.72, 4.16, 6.09], [3.79, 5.06, 0.01], [10.16, 6.39, 8.83], [6.06, 9.57, 1.66], [1.87, 9.21, 7.74], [5.28, 10.46, 6.99], [5.88, 1.77, 9.93], [6.72, 8.39, 9.09], [1.2, 7.12, 2.75], [7.28, 4.92, 9.51], [6.43, 7.77, 4.91], [0.99, 0.31, 10.18], [8.77, 1.7, 0.77]], "O": [[3.84, 9.33, 1.69], [6.51, 0.94, 5.66], [5.38, 5.92, 1.4], [7.92, 1.83, 3.69], [0.9, 5.13, 7.94], [7.42, 9.33, 3.89], [10.6, 4.74, 10.5], [2.56, 4.1, 9.44], [0.99, 5.09, 2.69], [1.65, 1.03, 1.39], [6.23, 0.11, 8.81], [5.39, 8.63, 10.57], [0.27, 7.83, 9.99], [4.06, 5.24, 3.47], [1.46, 10.38, 6.05], [7.7, 2.74, 10.08], [8.4, 6.94, 9.84], [8.59, 1.23, 7.23], [4.12, 4.79, 7.2], [0.2, 10.3, 8.4], [2.24, 2.54, 6.67], [6.86, 5.83, 4.0], [7.39, 9.18, 7.04], [7.78, 8.56, 1.32], [10.44, 2.94, 7.58], [6.19, 6.42, 8.65], [0.33, 8.03, 4.42], [5.19, 3.51, 5.35], [4.32, 1.53, 0.46], [3.34, 10.59, 7.68], [4.76, 2.06, 7.98], [1.95, 1.78, 9.28], [2.93, 3.85, 1.4], [5.0, 6.55, 5.69], [6.05, 3.27, 2.56], [2.38, 9.41, 9.81], [5.42, 8.0, 3.1], [5.27, 0.29, 3.03], [6.97, 0.64, 0.83], [0.34, 2.68, 4.61], [10.04, 0.14, 3.67], [3.08, 2.42, 3.34], [0.61, 8.82, 1.8], [4.0, 0.85, 5.18], [8.0, 4.9, 0.92], [2.89, 6.83, 1.34], [10.35, 7.82, 7.43], [1.87, 10.36, 3.65], [3.61, 6.84, 9.62], [9.77, 2.9, 2.0], [2.38, 4.52, 5.0], [8.23, 7.02, 5.61], [5.03, 9.17, 5.39], [9.9, 6.71, 1.71], [5.41, 4.02, 10.0], [2.91, 7.71, 3.72], [9.91, 10.5, 0.85], [8.71, 3.71, 5.59], [8.89, 4.81, 8.3], [6.91, 3.57, 7.76], [2.55, 7.57, 7.03], [10.29, 5.73, 5.42], [8.56, 9.42, 9.47], [8.86, 4.69, 3.27], [5.09, 8.59, 7.88], [9.59, 9.61, 5.88], [10.29, 2.02, 10.07]], "Ta": [[6.72, 4.95, 2.32], [9.51, 8.3, 0.65], [0.77, 3.52, 9.23], [8.98, 10.1, 7.74]]}}, "density": {"method": "The volume that VASP's r²SCAN+rVV10 gave after the learned potential's quench.", "known_error": "It was 4% from the measured density (root mean square) in 45 oxide glasses and dense films.", "g_per_cm3": 7.5}, "thermal_conductivity": {"method": "Calculated by the harmonic theory of Allen and Feldman, in r²SCAN+rVV10 without spin, by our plane-wave PAW DFT code. That relaxed the cell's atoms again at its volume, to 0.003 eV/Å, and found its force constants by perturbation theory, at 500 eV and Γ. They were interpolated to 4×4×4 wavevectors, with the long-ranged forces of the Born charges. A mode's diffusivity sums its couplings to the others by the heat flux, and we gave that sum's delta function a Gaussian's standard deviation of 1.2 meV, which is four spacings of the lower half of the modes. The modes have Bose–Einstein statistics, and the structure is frozen at every temperature. Anharmonicity, the long free paths of sound waves, any electrons' heat and a film's interfaces are left out.", "known_error": "It usually reads low, and it failed its check on films. For about 55 bulk oxide glasses at room temperature, it gave a median 0.8 of the measured value, and 0.65 to 1.1 for eight in ten. About a quarter of those were measured as diffusivities, which we multiplied by our own heat capacities. For 19 oxide and nitride films the median was 0.8 too, but that range was 0.5 to 1.6, and it predicted the changes between one laboratory's films no better than assuming none. In–Zn and In–Ga–Zn oxides read 0.45 to 0.75, and no oxide of Hf or Zr could be checked. Other temperatures are nearly unchecked, and the cold values can be much lower still, as Si₃N₄'s was at 100 K.", "at_300_k_w_per_m_k": 0.864, "along_x_y_and_z_at_300_k_w_per_m_k": [0.827, 0.867, 0.897], "by_temperature_w_per_m_k": {"100 K": 0.379, "150 K": 0.548, "200 K": 0.684, "250 K": 0.787, "300 K": 0.864, "400 K": 0.963, "500 K": 1.02, "600 K": 1.06}}, "dielectric_response": {"method": "Perturbation theory in r²SCAN+rVV10 by our DFT code, on a shifted 2×2×2 mesh, with the ions' part from the harmonic modes at Γ. One soft mode can dominate that part in a cell.", "known_error": "These weren't themselves checked against measurements. In 356 oxide cells both constants were a median 2% above those of a method in VASP, whose static constant erred by about 25% against measured oxides. That one was 1.6 to 1.8 times too high for five of nine films with much La or Zr, and only 0.4 to 0.6 of the four highest measured constants, those of Nb₂O₅, SrTa₂O₆, LaLuO₃ and a bismuth borate.", "electronic_dielectric_constant": 3.94, "static_dielectric_constant": 16.5, "mean_born_charges_e": {"Al": 3.07, "Hf": 4.9, "O": -2.28, "Ta": 5.45}}, "run_times": ["r²SCAN+rVV10 relaxation, perturbation theory with a field and Allen–Feldman sums in our DFT code (103 atoms): 691 s on 16 vCPUs (AMD EPYC)."]}